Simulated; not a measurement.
{"formula": "Pt2Au3", "space_group": "R-3m", "property": "orbital make-up of the electronic states", "method": {"name": "r²SCAN, with Löwdin's projections of the states", "program": "our DFT code", "known_error": "In our tests on 61 crystals, our DFT code and VASP agreed within 0.05 eV on a centre and 1 point on a share nine times in ten, but another choice of orbitals often changes a share by 10 to 60% of itself, and typically moves a centre by 0.1 eV, or by 0.3 for an early metal's d and 0.7 for a metal's p."}, "notes": ["Our DFT code projects the states on free atoms' orbitals, made orthogonal by Löwdin's method, and our own script averages over energy, so counts and shares are approximate.", "A shell's centre is the mean energy of the middle 80% of its filled states, over all its element's atoms, and its marks are the means around their 10% and 90% points. Its count includes its share of the bonds, so a formally empty shell has one too.", "Energies are from the Fermi level, and states are counted down to −12 eV. A shell may have gaps between its marks, so its centre is a mean and needn't be a level. Weight in a distant band can pull a mark far out, and the centre too.", "Densities of states are of both spins, and are converged to about 5%, except beside narrow peaks and in dips. Those at the Fermi level are averaged over about 0.1 eV, so beside a steep edge they take in its tail.", "The rest of the states lies in shells that aren't named, such as most elements' outer s, or in no orbital, as between the atoms. Most metals' empty p shells aren't projected on, so their neighbours' counts and shares take in part of that weight.", "These states are calculated without spin–orbit coupling, which would split Au 5d and Pt 5d."], "structure": {"cell": {"a": 2.843, "c": 35.481}, "sites": [["Pt", "6c", 0, 0, 0.1985], ["Au", "3a", 0, 0, 0], ["Au", "6c", 0, 0, 0.4022]], "relaxed_in": "r²SCAN", "starting_structure": "a calculated one from the Alexandria database"}, "values": {"filled_shells": {"Pt 5d": {"electrons_per_atom": 9.0, "centre_eV": -2.88, "lower_mark_eV": -5.6, "upper_mark_eV": -0.5}, "Au 5d": {"electrons_per_atom": 9.7, "centre_eV": -4.28, "lower_mark_eV": -6.5, "upper_mark_eV": -2.0}}, "states_at_the_fermi_level_per_eV_per_atom": 0.67, "mean_states_per_eV_per_atom_in_ranges_from_the_fermi_level": {"−1.5 to 0 eV": 0.95, "−0.3 to 0 eV": 1.04, "0 to 0.3 eV": 0.49, "0 to 1.5 eV": 0.35}, "shares_at_the_fermi_level_percent": {"Pt 5d": 75, "Au 5d": 10, "the rest": 15}, "states_at_the_fermi_level_per_eV_per_atom_of_its_element": {"Pt 5d": 1.25, "Au 5d": 0.11}}, "ground_state": {"method": "r²SCAN", "program": "our DFT code", "energy_above_hull_meV_per_atom": 25, "magnetic_order": "none"}, "notes_on_the_results": {"notes": ["Within 1.5 eV of the Fermi level the density of states, per eV and atom and averaged over about 0.1 eV, is highest (1.13) at −0.25 eV. Within 1.5 eV of the Fermi level it is lowest (0.28) at the upper end of that range.", "The remaining notes are on the crystal's structure and ground state.", "Another structure of this formula, one from Alexandria in space group R-3m too but with its atoms arranged differently, lies 8 meV per atom below the crystal."]}, "run_times": {"this_property": ["Our DFT code, r²SCAN single point with density of states (5 atoms, 14×14×14 k-mesh, 27×27×27 k-mesh for the density of states): 58 s on 16 vCPUs (Intel Xeon)."]}}